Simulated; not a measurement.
{"series": "Capture at the levels of O_N–H_i in wurtzite AlN", "what_changes": "the charge", "about": "These values are gathered from the members' own records, and the series may have further members that aren't given here. A pair of members is compared in the methods that have both. The methods disagree on it if two put it in opposite orders, each by more than any stated margin, and it's otherwise too close to tell if one is within that margin. Signs are counted likewise. A percentage is null where the mean size is within the margin. Agreement between methods doesn't show that they're right.", "quantities": [{"quantity": "the level above the valence band, in eV", "methods_and_checks": ["DFT, in supercells of 120 to 224 sites, with the screened hybrid HSE06, r²SCAN with 1/ε∞ of exact exchange (DD-r²SCAN), the middle-range hybrid HISS and plain r²SCAN. Each has its own band edges and its own curves, along the line between the two charges' minima. A small v is a vacancy. HSE06's levels passed their lab check, missing 55 measured ones, mostly in Si, Ge and GaN, by 0.13 eV on average (10% of the gap), while HISS's and r²SCAN's failed it. HSE06's differences within a host missed by 0.14 eV, nearly their own mean size, its only three in oxides were about 0.4 eV too shallow, and no gate oxide or silicon nitride was checked."], "members": [{"member": "(+2/+1)", "note": "+1 is never the stable charge. Its own record has further notes.", "HSE06": 3.35, "DD-r²SCAN": 3.82, "HISS": 3.96, "r²SCAN": 2.63}, {"member": "(+1/0)", "note": "+1 is never the stable charge.", "HSE06": 1.48, "DD-r²SCAN": 1.95, "HISS": 1.86, "r²SCAN": 0.97}], "agreement": {"margin": 0.03, "all methods": {"on_each_member's_sign": {"disagree": 0}, "on_each_pair's_order": {"disagree": 0}}, "DD-r²SCAN against HSE06": {"on_each_member's_sign": {"disagree": 0}, "on_each_pair's_order": {"disagree": 0}, "mean_difference": 0.47, "mean_absolute_difference_as_percent_of_the_mean_size": 19.5, "mean_absolute_difference_in_changes_between_members_as_percent_of_their_mean_size": 0.0}, "HISS against HSE06": {"on_each_member's_sign": {"disagree": 0}, "on_each_pair's_order": {"disagree": 0}, "mean_difference": 0.495, "mean_absolute_difference_as_percent_of_the_mean_size": 20.5, "mean_absolute_difference_in_changes_between_members_as_percent_of_their_mean_size": 12.3}, "r²SCAN against HSE06": {"on_each_member's_sign": {"disagree": 0}, "on_each_pair's_order": {"disagree": 0}, "mean_difference": -0.615, "mean_absolute_difference_as_percent_of_the_mean_size": 25.5, "mean_absolute_difference_in_changes_between_members_as_percent_of_their_mean_size": 11.2}}}, {"quantity": "the mean of the two charges' relaxation energies, in eV", "methods_and_checks": ["DFT, in supercells of 120 to 224 sites, with the screened hybrid HSE06, r²SCAN with 1/ε∞ of exact exchange (DD-r²SCAN), the middle-range hybrid HISS and plain r²SCAN. Each has its own band edges and its own curves, along the line between the two charges' minima. A small v is a vacancy. These missed their lab check: 20 in HSE06, mostly in GaN, were too large by 0.17 eV on average (53% of their mean), as an offset and not a factor, though changes within a host were good to 28%."], "members": [{"member": "(+2/+1)", "note": "+1 is never the stable charge. Its own record has further notes. HSE06's, DD-r²SCAN's, HISS's and r²SCAN's rest on an extended curve.", "HSE06": 3.16, "DD-r²SCAN": 3.39, "HISS": 3.55, "r²SCAN": 3.03}, {"member": "(+1/0)", "note": "+1 is never the stable charge.", "HSE06": 1.39, "DD-r²SCAN": 1.5, "HISS": 1.59, "r²SCAN": 1.25}], "agreement": {"margin": 0.03, "all methods": {"on_each_member's_sign": {"disagree": 0}, "on_each_pair's_order": {"disagree": 0}}, "DD-r²SCAN against HSE06": {"on_each_member's_sign": {"disagree": 0}, "on_each_pair's_order": {"disagree": 0}, "mean_difference": 0.17, "mean_absolute_difference_as_percent_of_the_mean_size": 7.5, "mean_absolute_difference_in_changes_between_members_as_percent_of_their_mean_size": 6.8}, "HISS against HSE06": {"on_each_member's_sign": {"disagree": 0}, "on_each_pair's_order": {"disagree": 0}, "mean_difference": 0.295, "mean_absolute_difference_as_percent_of_the_mean_size": 13.0, "mean_absolute_difference_in_changes_between_members_as_percent_of_their_mean_size": 10.7}, "r²SCAN against HSE06": {"on_each_member's_sign": {"disagree": 0}, "on_each_pair's_order": {"disagree": 0}, "mean_difference": -0.135, "mean_absolute_difference_as_percent_of_the_mean_size": 5.9, "mean_absolute_difference_in_changes_between_members_as_percent_of_their_mean_size": 0.6}}}, {"quantity": "the classical barrier to capturing an electron, in eV, where the level is in the gap and the curves give one under 2.5", "methods_and_checks": ["DFT, in supercells of 120 to 224 sites, with the screened hybrid HSE06, r²SCAN with 1/ε∞ of exact exchange (DD-r²SCAN), the middle-range hybrid HISS and plain r²SCAN. Each has its own band edges and its own curves, along the line between the two charges' minima. A small v is a vacancy. These missed their lab check: half of 16 in HSE06 were 0.12 to 2.3 eV where the measured activation energy is under 0.09, so a high one doesn't show that the real capture is slow."], "members": [{"member": "(+2/+1)", "note": "+1 is never the stable charge. Its own record has further notes. HSE06's, DD-r²SCAN's, HISS's and r²SCAN's rest on an extended curve.", "HSE06": 0.05, "DD-r²SCAN": 0.0, "HISS": 0.02, "r²SCAN": 0.05}, {"member": "(+1/0)", "note": "+1 is never the stable charge."}]}, {"quantity": "the classical barrier to capturing a hole, in eV, where the level is in the gap and the curves give one under 2.5", "methods_and_checks": ["DFT, in supercells of 120 to 224 sites, with the screened hybrid HSE06, r²SCAN with 1/ε∞ of exact exchange (DD-r²SCAN), the middle-range hybrid HISS and plain r²SCAN. Each has its own band edges and its own curves, along the line between the two charges' minima. A small v is a vacancy. These missed their lab check: half of 16 in HSE06 were 0.12 to 2.3 eV where the measured activation energy is under 0.09, so a high one doesn't show that the real capture is slow."], "members": [{"member": "(+2/+1)", "note": "+1 is never the stable charge. Its own record has further notes.", "HSE06": 0.02, "DD-r²SCAN": 0.0, "HISS": 0.01}, {"member": "(+1/0)", "note": "+1 is never the stable charge.", "HSE06": 0.02, "HISS": 0.06, "r²SCAN": 0.0}]}]}